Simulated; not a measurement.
{"formula": "TiNbAs", "space_group": "Pnma", "property": "electric field gradients and quadrupole couplings", "method": {"name": "r²SCAN", "program": "dft", "known_error": "In our tests on 74 crystals, 83 quadrupole couplings of various elements lay typically 10% from the measured ones, and within 25% four times in five, though small ones can be far off."}, "notes": ["The gradients are for atoms at rest. Vzz is the tensor's principal value of largest size. A coupling is the size of eQVzz/h, for the isotope's tabulated quadrupole moment Q (Stone, IAEA, INDC(NDS)-0833, 2021)."], "caution": "Some of these results are doubtful; see the notes after them.", "values": {"sites": {"Ti": {"Vzz_1e21_V_per_m2": -1.7, "asymmetry": 0.96, "isotope": "49Ti", "quadrupole_coupling_size_MHz": 10.1, "highest_NQR_line_MHz": 1.95}, "Nb": {"Vzz_1e21_V_per_m2": -4.71, "asymmetry": 0.73, "isotope": "93Nb", "quadrupole_coupling_size_MHz": 36.4, "highest_NQR_line_MHz": 5.81}, "As": {"Vzz_1e21_V_per_m2": 6.74, "asymmetry": 0.37, "Vzz_axis": "at 84° to its shortest bond (to Nb)", "isotope": "75As", "quadrupole_coupling_size_MHz": 50.7, "highest_NQR_line_MHz": 25.9}}}, "structure": {"cell": {"a": 6.764, "b": 3.517, "c": 8.413}, "sites": [["Ti", "4c", 0.0476, 0.25, 0.1685], ["Nb", "4c", 0.139, 0.25, 0.5616], ["As", "4c", 0.2443, 0.25, 0.8579]], "relaxed_in": "r²SCAN", "starting_structure": "a calculated one from the Open Quantum Materials Database"}, "ground_state": {"method": "r²SCAN", "program": "dft", "energy_above_hull_meV_per_atom": 0, "magnetic_order": "none"}, "notes_on_the_results": {"notes": ["By Löwdin's projections, As's p orbital along the axis of Vzz holds 1.26 electrons, and the two across it 1.27 each on average. These counts move charge from anions to cations, so they compare only between sites with like neighbours, and to about 0.03 electron. In our tests an imbalance of under 0.2 electron followed the gradient poorly.", "At Ti and Nb, a coarser mesh of k-points may change the gradient by up to a quarter, or by 0.04 × 10²¹ V/m² where it is small.", "Where the asymmetry is near 1, Vzz's sign and axis say little."]}, "run_times": {"this_property": ["r²SCAN single point with electric field gradients (12 atoms, 910 k-points): 14 s on 16 vCPUs (AMD EPYC).", "r²SCAN single point with electric field gradients (12 atoms, 420 k-points): 32 s on 4 vCPUs (AMD EPYC).", "r²SCAN single point (12 atoms, 420 k-points): 49 s on 4 vCPUs (AMD EPYC).", "Together these used 9.1 vCPU-minutes."]}}